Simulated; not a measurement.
{"formula": "KNa3Cl4", "space_group": "Cmmm", "property": "relaxed structure and formation energy", "method": {"name": "r²SCAN+rVV10", "program": "dft"}, "notes": ["A learned potential took the relaxation's first steps, and DFT finished it. No distortion of lower symmetry was looked for, except any that an order of spins or orbitals brings, so the crystal may be unstable against one.", "The hull is built from a list of measured and predicted phases of these elements, in the same method. Most of those were relaxed by a learned potential and then loosely by DFT, which in a few left the potential's cell as it was.", "A label such as Na1 counts that element's sites, in the structure's order.", "The formation energy is relative to bcc K, bcc Na and Cl₂ molecules.", "Our list of phases has no other structure of this formula, so none was compared.", "The gap of a halide in r²SCAN+rVV10 is typically 25 to 35% too narrow, by our tests."], "structure": {"cell": {"a": 8.171, "b": 11.512, "c": 4.052}, "sites": [["K", "2a", 0, 0, 0], ["Na", "2b", 0.5, 0, 0], ["Na", "4f", 0.25, 0.25, 0.5], ["Cl", "4h", 0.2697, 0, 0.5], ["Cl", "4i", 0, 0.2593, 0]], "relaxed_in": "r²SCAN+rVV10", "before_relaxation": {"source": "a calculated one from the Alexandria database", "space_group": "Cmmm", "cell": {"a": 8.335, "b": 11.756, "c": 4.137}, "sites": [["K", "2a", 0, 0, 0], ["Na", "2b", 0.5, 0, 0], ["Na", "4f", 0.25, 0.25, 0.5], ["Cl", "4h", 0.2686, 0, 0.5], ["Cl", "4i", 0, 0.2589, 0]]}}, "values": {"formation_energy_eV_per_atom": -2.158, "energy_above_hull_meV_per_atom": 25, "cohesive_energy_eV_per_atom": 3.35, "band_gap_eV": 5.74, "gap_is_direct": true, "least_direct_gap_eV": 5.74, "density_g_per_cm3": 2.18, "volume_Å3_per_atom": 23.82, "magnetic_order": "none", "dimensions_of_bonding": 3, "is_polar": false, "nearest_neighbours_Å": {"Na–Cl": 2.77, "K–Cl": 2.99}, "neighbours": {"K": "6 Cl at 2.99 Å [KCl₆ octahedron, angles 85 to 95°]", "Na1": "6 Cl at 2.77 Å [NaCl₆ octahedron, angles 86 to 94°]", "Na2": "6 Cl at 2.88 Å [NaCl₆ octahedron, angles 86 to 94°]", "Cl1": "4 Na (2 at 2.77 and 2 at 2.88 Å) and 2 K at 2.99 Å", "Cl2": "5 Na (1 at 2.77 and 4 at 2.88 Å) and 1 K at 2.99 Å"}, "lowest_mixture_of_other_formulas": [{"formula": "NaCl", "space_group": "Fm-3m", "share_of_atoms": 0.75, "formation_energy_eV_per_atom": -2.147, "structure_is_from": "the Materials Project"}, {"formula": "KCl", "space_group": "Fm-3m", "share_of_atoms": 0.25, "formation_energy_eV_per_atom": -2.288, "structure_is_from": "the Materials Project"}], "energy_above_that_mixture_meV_per_atom": 25}, "notes_on_the_results": {"notes": ["Through its 6 Cl, Na1 shares edges with 10 Na. Through its 6 Cl, Na2 shares edges with 8 Na, and corners with 6 Na (Na–Cl–Na 174 to 176°). That count leaves out K.", "The relaxed crystal is itself among the listed phases, one from Alexandria.", "No moments survive from a start with parallel spins.", "The band gap is direct, at Γ."], "on_the_method": {"known_error": "On compounds with a large volume per atom in our tests, it missed measured formation enthalpies by 0.06 eV per atom and volumes by 1.7% on average. Its competing phases and elements may have used any of our builds. Put on one zero, their energies agreed within 0.13 meV per atom in nine of ten, but about one magnetic run in fifty ended in another state."}}, "run_times": {"relaxation_and_ground_state": ["The learned potential PET-MAD, first guess at the structure, which DFT may not use (8 atoms): 11 s on 4 vCPUs (AMD EPYC).", "r²SCAN+rVV10 single point, 2 runs (8 atoms): 9 s (224 k-points) and 10 s (54 k-points, spin-polarised) on 4 vCPUs (Intel Xeon).", "r²SCAN+rVV10 relaxation (8 atoms, 54 k-points, 4 steps): 10 s on 4 vCPUs (Intel Xeon).", "r²SCAN+rVV10 single point with band energies, 2 runs (8 atoms, 54 k-points): 6 s (bands at 4 k-points) and 13 s (bands at 76 k-points) on 4 vCPUs (Intel Xeon).", "Together these used 3.9 vCPU-minutes."]}}